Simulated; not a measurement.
{"formula": "Ca2Rh3PtAs4", "space_group": "P-4m2", "property": "electric field gradients and quadrupole couplings", "method": {"name": "r²SCAN", "program": "dft", "known_error": "In our tests on 74 crystals, none a known magnet or with a U, 83 quadrupole couplings lay typically 10% from the measured ones, but small ones can be far off, and in four salts with nearly degenerate d orbitals Fe's Mössbauer splittings were mostly 1.6 to 3 times too large."}, "notes": ["The gradients are for atoms at rest. Vzz is the tensor's principal value of largest size. A coupling is the size of eQVzz/h, for the isotope's tabulated quadrupole moment Q (Stone, IAEA, INDC(NDS)-0833, 2021). A site's number counts its element's sites in the structure's order.", "Spin–orbit coupling is left out, which can move the gradients at and beside Pt. In our tests it moved some heavy elements' by next to nothing, and Bi's in Bi₂Se₃ by over half.", "The gradients are those of the magnetic state, whose order, uneven filling of the orbitals or slight distortion can give a site a gradient or an asymmetry that the structure's symmetry forbids. Where it makes a site's atoms differ, the largest is given. An NQR line leaves out the hyperfine field of that order, which would split it.", "The remaining notes are on the crystal's structure and ground state.", "The magnetic orders were compared without spin–orbit coupling, which is strong on Rh, and can change which is lowest."], "caution": "Some of these results are doubtful; see the notes after them.", "structure": {"cell": {"a": 4.288, "c": 9.902}, "sites": [["Ca", "2g", 0, 0.5, 0.2567], ["Rh", "1a", 0, 0, 0], ["Rh", "2g", 0, 0.5, 0.6183], ["Pt", "1b", 0.5, 0.5, 0], ["As", "1c", 0.5, 0.5, 0.5], ["As", "1d", 0, 0, 0.5], ["As", "2g", 0, 0.5, 0.8615]], "relaxed_in": "r²SCAN", "starting_structure": "a calculated one from the Alexandria database"}, "values": {"sites": {"Ca": {"Vzz_1e21_V_per_m2": 0.29, "asymmetry": 0.05, "isotope": "43Ca", "quadrupole_coupling_size_MHz": 0.287, "highest_NQR_line_MHz": 0.061}, "Rh1": {"Vzz_1e21_V_per_m2": -1.26, "asymmetry": 0.0}, "Rh2": {"Vzz_1e21_V_per_m2": -2.74, "asymmetry": 0.09}, "Pt": {"Vzz_1e21_V_per_m2": null}, "As1": {"Vzz_1e21_V_per_m2": -9.2, "asymmetry": 0.0, "Vzz_axis": "along c", "isotope": "75As", "quadrupole_coupling_size_MHz": 69.2, "highest_NQR_line_MHz": 34.6}, "As2": {"Vzz_1e21_V_per_m2": -9.28, "asymmetry": 0.0, "Vzz_axis": "along c", "isotope": "75As", "quadrupole_coupling_size_MHz": 69.8, "highest_NQR_line_MHz": 34.9}, "As3": {"Vzz_1e21_V_per_m2": 3.88, "asymmetry": 0.66, "Vzz_axis": "at right angles to c", "isotope": "75As", "quadrupole_coupling_size_MHz": 29.2, "highest_NQR_line_MHz": 15.6}}}, "ground_state": {"method": "r²SCAN", "program": "dft", "energy_above_hull_meV_per_atom": 98, "magnetic_order": "ferromagnetic", "kind_of_order_is_decided_in_this_method": false}, "notes_on_the_results": {"notes": ["In 10²¹ V/m², Vzz comes out as +0.52 (asymmetry 0.00) at Pt. That isn't given as a value, since it's what is left of large parts that cancel, on which our codes have disagreed.", "By Löwdin's projections, As1's p orbital along the axis of Vzz holds 1.32 electrons, and the two across it 1.11 each on average; As2's p orbital along the axis of Vzz holds 1.32 electrons, and the two across it 1.11 each on average; As3's p orbital along the axis of Vzz holds 1.23 electrons, and the two across it 1.21 each on average. These counts move charge from anions to cations, so they compare only between sites with like neighbours, and to about 0.03 electron. In our tests such counts followed large changes of a gradient, but not always those of about 10%.", "At Ca, Rh1 and Rh2, a coarser mesh of k-points may change the gradient by up to a quarter, or by 0.04 × 10²¹ V/m² where it is small.", "The remaining notes are on the crystal's structure and ground state.", "The magnetic order is undecided, since the lowest states are too close to rank with confidence. DFT often gives a metal weak moments that the real one lacks, so this one's may not be real."]}, "run_times": {"this_property": ["r²SCAN single point with electric field gradients, 2 runs (10 atoms, spin-polarised): 1.9 min (1,024 k-points) and 2.6 min (2,250 k-points) on 16 vCPUs (Intel Xeon).", "r²SCAN single point (10 atoms, 512 k-points, spin-polarised): 27 s on 16 vCPUs (AMD EPYC).", "Together these used 80 vCPU-minutes."]}}